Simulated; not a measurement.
{"formula": "Sc2Al2Ge2C", "space_group": "I4/mmm", "property": "orbital make-up of the electronic states", "method": {"name": "r²SCAN, with Löwdin's projections of the states", "program": "our DFT code", "known_error": "In our tests on 61 crystals, our DFT code and VASP agreed within 0.05 eV on a centre and 1 point on a share nine times in ten, but another choice of orbitals often changes a share by 10 to 60% of itself, and typically moves a centre by 0.1 eV, or by 0.3 for an early metal's d and 0.7 for a metal's p."}, "notes": ["Our DFT code projects the states on free atoms' orbitals, made orthogonal by Löwdin's method, and our own script averages over energy, so counts and shares are approximate.", "A shell's centre is the mean energy of the middle 80% of its filled states, over all its element's atoms, and its marks are the means around their 10% and 90% points. Its count includes its share of the bonds, so a formally empty shell has one too.", "Energies are from the Fermi level, and states are counted down to −17 eV. A shell may have gaps between its marks, so its centre is a mean and needn't be a level. Weight in a distant band can pull a mark far out, and the centre too.", "Densities of states are of both spins, and are converged to about 5%, except beside narrow peaks and in dips. Those at the Fermi level are averaged over about 0.1 eV, so beside a steep edge they take in its tail.", "The rest of the states lies in shells that aren't named, such as most elements' outer s, or in no orbital, as between the atoms. Most metals' empty p shells aren't projected on, so their neighbours' counts and shares take in part of that weight.", "The d shell of Sc is wide enough to take in part of the neighbours' states, so its weight in the filled states and at the Fermi level can be too high."], "structure": {"cell": {"a": 4.005, "c": 14.063}, "sites": [["Sc", "4e", 0, 0, 0.1596], ["Al", "4c", 0, 0.5, 0], ["Ge", "4e", 0, 0, 0.3609], ["C", "2a", 0, 0, 0]], "relaxed_in": "r²SCAN", "starting_structure": "a calculated one from the Alexandria database"}, "values": {"filled_shells": {"Sc 3d": {"electrons_per_atom": 1.8, "centre_eV": -2.6, "lower_mark_eV": -7.5, "upper_mark_eV": -0.9}, "Al 3p": {"electrons_per_atom": 1.8, "centre_eV": null, "lower_mark_eV": null, "upper_mark_eV": -2.1}, "Ge 4s": {"electrons_per_atom": 1.4, "centre_eV": -8.61, "lower_mark_eV": -10.2, "upper_mark_eV": -4.8}, "Ge 4p": {"electrons_per_atom": 3.3, "centre_eV": -2.58, "lower_mark_eV": -5.5, "upper_mark_eV": -1.0}, "C 2p": {"electrons_per_atom": 3.8, "centre_eV": -4.41, "lower_mark_eV": -7.5, "upper_mark_eV": -1.4}}, "states_at_the_fermi_level_per_eV_per_atom": 0.095, "mean_states_per_eV_per_atom_in_ranges_from_the_fermi_level": {"−1.5 to 0 eV": 0.35, "−0.3 to 0 eV": 0.078, "0 to 0.3 eV": 0.12, "0 to 1.5 eV": 0.34}, "shares_at_the_fermi_level_percent": {"Sc 3d": 43, "Ge 4p": 36, "C 2p": 7, "Al 3p": 6, "Ge 4s": 1, "the rest": 7}, "states_at_the_fermi_level_per_eV_per_atom_of_its_element": {"Sc 3d": 0.14, "Al 3p": 0.019, "Ge 4s": 0.003, "Ge 4p": 0.12, "C 2p": 0.048}}, "ground_state": {"method": "r²SCAN", "program": "our DFT code", "energy_above_hull_meV_per_atom": 36, "magnetic_order": "none"}, "notes_on_the_results": {"notes": ["Part of Al 3p lies far down, among the s bands, which pull its lower mark down to −12.7 eV, and can pull its centre too, which comes out at −6.70 eV, so neither is given as a value.", "Within 1.5 eV of the Fermi level the density of states, per eV and atom and averaged over about 0.1 eV, is highest (0.68) at −1.45 eV. Within 1.5 eV of the Fermi level it is lowest (0.075) at −0.25 eV."]}, "run_times": {"this_property": ["Our DFT code, r²SCAN single point with density of states (7 atoms, 9×9×9 k-mesh, 17×17×17 k-mesh for the density of states): 12 s on 16 vCPUs (AMD EPYC)."]}}